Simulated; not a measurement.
{"formula": "NpV2O6", "space_group": "C2/m", "property": "refractive index and optical absorption", "method": {"name": "r²SCAN+U by independent particles, moved to HSE06's gap, without excitons, local fields, phonons or spin–orbit coupling", "program": "dft", "known_error": "We have no test on magnets, and in our tests on 54 other crystals with direct gaps over 1.2 eV, it missed the refractive index measured below the gap by 3% on average."}, "notes": ["Spin–orbit coupling, which is left out, splits a partly filled f shell, and may change the gap and this spectrum markedly.", "HSE06 can hold up moments and open a false gap in a compound that is really a metal, as many with one d electron or a mixed valence are.", "The onsets share the error of HSE06's gap. We have no test on such magnets, and in our tests on four magnetic dioxides of actinides HSE06 missed the measured gap by 0.3 eV on average.", "Coordinates of k are in the reciprocal axes of the conventional cell.", "The remaining notes are on the crystal's structure and ground state.", "A partly filled 5f shell has several states in r²SCAN, and a calculation can end in one that is up to 0.1 eV per atom above the lowest, with another gap and another ranking of the magnetic orders. An order of the 5f electrons can distort a crystal far more here than it really does: in our tests it strained a cubic one by 3.5%.", "The ground state's moments on neptunium are the spins alone, without the orbital moments that spin–orbit coupling brings. The real moments on neptunium, and their order, may be quite different, or they may vanish.", "r²SCAN puts the filled 5f levels of neptunium too high and the empty ones too low, so the real gap may be much wider than r²SCAN's, as it was by 1.5 to 2 eV in our tests of three dioxides.", "r²SCAN+U can choose the wrong magnetic order, or give one to a crystal that really has none."], "caution": "Some of these results are doubtful; see the notes after them.", "structure": {"cell": {"a": 4.917, "b": 8.902, "c": 4.82, "beta": 91.06}, "sites": [["Np", "2a", 0, 0, 0], ["V", "4h", 0, 0.3378, 0.5], ["O", "4i", 0.3588, 0, 0.7209], ["O", "8j", 0.1875, 0.1783, 0.2807]], "relaxed_in": "r²SCAN+U (U = 1 eV on V)", "starting_structure": "a guess, made by putting other elements into another crystal's structure, and relaxing or resizing it with learned potentials"}, "values": {"refractive_index_at_long_wavelengths": 2.45, "electronic_permittivity": 6.0, "refractive_index_at_589_nm": 2.69, "refractive_index_at_589_nm_by_polarisation": {"along b": 2.5, "at 31° from c": 2.52, "at 32° from a": 3.03}, "birefringence_at_long_wavelengths": 0.347, "birefringence_at_589_nm": 0.533, "abbe_number": null, "onset_of_direct_absorption_at_1_per_μm_eV": 2.51, "onset_above_band_gap_eV": 0.15, "onset_of_direct_absorption_at_10_per_μm_eV": 2.65, "direct_absorption_at_589_nm_per_μm": 0, "efficiency_of_an_ideal_solar_cell_0.5_μm_thick_by_direct_absorption_percent": 11.3}, "ground_state": {"method": "r²SCAN+U", "program": "dft", "energy_above_hull_meV_per_atom": 13, "magnetic_order": "ferromagnetic"}, "notes_on_the_results": {"notes": ["Every transition is moved up by 1.67 eV, which makes the least direct gap 2.51 eV, as in HSE06. The band gap in HSE06 is 2.36 eV, and without phonons nothing is absorbed between the two.", "The transition across r²SCAN+U's least direct gap, at a point near k = (0.42, 0, 0.12), is weak: its Kane energy 2|p|²/m is 0.05 eV, as a mean over polarisations. No transition at that point up to 3.0 eV higher has a mean Kane energy of 1 eV.", "The polarisations' onsets lie close together: their spread, from where one reaches 1 per μm to where all do, is 0.04 eV.", "Up to 10 eV, the mean ε₂, smoothed by 0.1 eV, has peaks of 5.8 at 3.1 eV, 7.0 at 6.0 eV and 6.9 at 8.4 eV.", "The mean index rises by 0.5292 from 656 to 486 nm, for an Abbe number of 3.2, which doesn't count, since the crystal absorbs at or near those wavelengths.", "Sunlight (AM1.5G) offers 8.1 mA/cm² above the band gap of 2.36 eV, of which a film 500 nm thick on a mirror, with no reflection at its front, absorbs 6.0 by direct transitions. With only the radiative loss of a perfect absorber with that gap, a film's efficiency would be 11.3%. That is as uncertain as the absorption near the edge.", "The shift exceeds the gap that it corrects, so the strength of the absorption near the edge is uncertain. Where that absorption is strong, the index is uncertain too, even at long wavelengths. In a magnet one shift for all transitions is crude, and those within an ion's own shell, which colour many such crystals, are missing. With Np, spin–orbit coupling could lower the edge by anything from almost nothing to about 1.2 eV, and no value from this spectrum is corrected for that. If p, d or f levels of Np form a band edge, spin–orbit coupling mixes them, which can brighten a weak or forbidden transition, though not one that parity forbids. r²SCAN+U misplaces the f levels of Np, so the transitions from or to them are unreliable.", "The remaining notes are on the crystal's structure and ground state.", "The crystal's relaxation began in space group P-31m with 9 atoms in the primitive cell, and didn't keep that symmetry.", "The gap depends on the magnetic order: on the k-points of the final runs in r²SCAN+U, an order with opposed spins at +8.9 meV per Np or V atom has a gap about 0.3 eV wider than the given order's."]}, "run_times": {"this_property": ["HSE06 single point with band energies, 2 runs (9 atoms, 80 k-points, bands at 8 k-points, spin-polarised): 84 s to 3.0 min each on 16 vCPUs (Intel Xeon).", "PBEsol+U single point, 3 runs (9 atoms, 3×3×3 k-mesh, spin-polarised): 6 to 34 s each on 4 vCPUs (Intel Xeon), summing to 54 s.", "PBEsol+U search for the lowest filling of the orbitals (9 atoms, 3×3×3 k-mesh, spin-polarised, light settings): 73 s on 4 vCPUs (Intel Xeon).", "r²SCAN+U single point with independent-particle optics, 2 runs (9 atoms, 360 k-points, spin-polarised): 37 s (1 k-point for the optics, 34 empty bands) and 2.5 min (47 empty bands, k·p interpolation between the k-points) on 16 vCPUs (Intel Xeon).", "Together these used 2.2 vCPU-hours."]}}